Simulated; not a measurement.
{"formula": "TaNbW2S8", "space_group": "Pmm2", "property": "plasma frequency and Fermi velocity", "method": {"name": "r²SCAN+rVV10", "program": "The DFT code and BoltzTraP2 26.3.1", "known_error": "In our tests on 28 metals, its plasma frequencies missed the measured ones by 13% in the median and were mostly too high, most of all in the magnets Fe and FeSn, at 1.7 and 2.6 times the measured."}, "notes": ["BoltzTraP2 interpolated the bands from 420 irreducible k-points. The sums over the Fermi surface are at 300 K, without spin–orbit coupling. The plasma frequency is Drude's, unscreened. All electrons are taken to have one mean free path λ, which isn't calculated. Correlations that make electrons heavier are left out."], "structure": {"cell": {"a": 3.257, "b": 12.291, "c": 5.651}, "sites": [["Ta", "1a", 0, 0, 0], ["Nb", "1b", 0, 0.5, 0.3455], ["W", "1c", 0.5, 0, 0.508], ["W", "1d", 0.5, 0.5, 0.8352], ["S", "2g", 0, 0.1245, 0.3423], ["S", "2g", 0, 0.3757, 1.001], ["S", "2h", 0.5, 0.127, 0.8344], ["S", "2h", 0.5, 0.3725, 0.5117]], "relaxed_in": "r²SCAN+rVV10", "starting_structure": "a calculated one, made by putting other elements into a structure from the Materials Project or the Crystallography Open Database and relaxing it with the learned potential PET-OMat"}, "values": {"plasma_frequency_eV": 2.11, "rms_fermi_velocity_1e5_m_per_s": 3.0, "resistivity_times_mean_free_path_1e-16_ohm_m2": 33.8, "lowest_plasma_frequency_eV": 0.45, "highest_plasma_frequency_eV": 2.92, "resistivity_times_mean_free_path_along_best_axis_1e-16_ohm_m2": 17.5, "resistivity_times_mean_free_path_along_worst_axis_1e-16_ohm_m2": 640}, "ground_state": {"method": "r²SCAN+rVV10", "program": "dft", "energy_above_hull_meV_per_atom": 15, "magnetic_order": "none"}, "notes_on_the_results": {"notes": ["The plasma frequency is 2.92 eV along c, 2.16 along a and 0.45 along b, with a root mean square of 2.11. On their own k-mesh, these sums have 0.36 states per eV and atom at the Fermi level.", "The resistivity times λ is 17.5 × 10⁻¹⁶ Ω m² along c, 33.2 along a and 640 along b, with a harmonic mean of 33.8."]}, "run_times": {"this_property": ["r²SCAN+rVV10 single point with band energies, 5 runs (12 atoms, 216 k-points): from 17 s (bands at 175 k-points) to 33 s (bands at 320 k-points) on 16 vCPUs, summing to 2.1 min.", "BoltzTraP2, band interpolation and Boltzmann transport, 3 runs (12 atoms): from 3 s (4 bands, 72 irreducible k-points) to 3 s (5 bands, 420 irreducible k-points) on 4 vCPUs (Intel Xeon), summing to 9 s.", "Together these used 34 vCPU-minutes."]}}